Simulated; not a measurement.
{"molecule": "CoCl2(OMe2)", "what": "The cross section and rate for the ionisation of dichloro(dimethyl ether)cobalt by electrons, with its polarisability, in the gas", "formula": "C2H6Cl2CoO", "ligands": {"OMe2": "dimethyl ether"}, "about": "Each species is calculated as one molecule in vacuum, in its lowest form found. Molecules are chosen to fill series, and some have never been made.", "series": ["The ions of MCl2(OMe2), in the gas", "The ions of CoCl2L (L neutral), in the gas"], "method": {"structure": "The lowest form found of the neutral, a quartet, from starts that the learned potential OrbMol-v2 proposed. It was relaxed in ωB97X-D3(BJ), in PySCF.", "cross_section": "The binary-encounter-Bethe (BEB) model of Kim and Rudd (Phys. Rev. A 50, 3954), a formula with no fitted constant, on the binding and kinetic energies of Hartree–Fock orbitals from PySCF 2.15.1. Those are in def2-TZVP. The level with the largest share (38%) of the orbital that ωB97X-D3(BJ)'s ion lacks is moved to ωB97M-V's vertical ionisation energy, as is any that lies above that, and the others keep Hartree–Fock's energies, which are often too deep. The rates depend strongly on those levels, so they're rougher than the peak. It's the total over all the ions that a collision gives, but leaves out excitation followed by autoionisation. Orbitals of like energies are listed together. Atoms beyond Ne have that basis uncontracted, and SBKJC core potentials, after Huo and Kim (Chem. Phys. Lett. 319, 576). Ionisation from those cores is left out.", "on_G₀W₀'s_levels": "The same sum, on ωB97X-D3(BJ)'s orbitals in that basis, with their binding energies from PySCF's G₀W₀ (density-fitted, by analytic continuation), and with no level moved. Each estimates a band of the photoelectron spectrum, without spin–orbit coupling, though beyond about 20 eV a real band often breaks up into satellites. Levels that DFT puts deeper than 40 eV only keep DFT's energies, and are marked so. A level's make-up is Löwdin's, in the free atoms' orbitals. Each spin has levels of its own, which only roughly stand for the ion's multiplets.", "dipole_and_polarisability": "ωB97M-V without its VV10 term, in PySCF, with all electrons in x2c-TZVPPall and diffuse functions. The polarisability is the electronic part alone, from the dipole in small static fields."}, "checks_against_measurements": ["On 1 measured peak cross section of a transition metal's compound, BEB on Hartree–Fock's levels is off by 0.30 Å² (2.0%), but that is too few to judge. BEB on G₀W₀'s levels is off by 9.7%.", "The rates, and the cross sections away from the peak, aren't checked.", "On 23 measured first photoelectron bands of transition metals' compounds (mostly closed shells), G₀W₀ is off by a mean of 0.25 eV (2.6%) and at most 0.7 eV, which passes the limit of 5% that was set beforehand. Their deeper levels aren't checked.", "On 16 measured polarisabilities (of hydrides, halides, three metallocenes and OsO4), ωB97M-V is off by a mean of 0.31 Å³ (3.6%), which passes the limit of 6% that was set beforehand, as do its trends. It had no case like this one, so this counts as unchecked."], "vertical_ionisation_energy_eV": {"ωB97M-V": 9.72, "PBE0-D3(BJ)": 9.34, "r²SCAN-D4": 8.76, "B2GP-PLYP-D3(BJ)": 9.64, "CCSD(T)": 9.61}, "Hartree–Fock_orbitals_[binding_eV,kinetic_eV,electrons]": [[11.2, 39.5, 1, "moved to the ionisation energy"], [11.4, 31.9, 3], [11.6, 31.2, 1], [11.8, 22.6, 3], [12.3, 26.7, 1], [12.3, 30.9, 1], [12.7, 37.4, 1], [13.4, 35.3, 1], [13.6, 50.9, 2], [15.3, 49.1, 1], [15.3, 57.1, 1], [15.7, 33.5, 1], [15.7, 37.4, 1], [16.2, 147.7, 1], [16.2, 192.3, 1], [16.3, 28.4, 1], [16.3, 48.1, 1], [18.6, 128.4, 1], [18.7, 161.9, 1], [18.9, 46.0, 1], [19.3, 119.2, 2], [19.6, 39.2, 2], [19.6, 87.2, 1], [20.4, 206.6, 2], [21.0, 159.1, 1], [25.4, 43.4, 2], [27.7, 36.8, 2], [28.1, 19.4, 3], [28.2, 15.2, 1], [39.3, 68.6, 2], [77.9, 113.9, 3], [88.0, 116.3, 3], [121.9, 60.0, 1], [130.4, 60.9, 1], [307.9, 436.0, 4], [561.6, 794.4, 2]], "BEB_cross_section_Å²": {"10 eV": 0.017, "12 eV": 0.286, "15 eV": 1.96, "20 eV": 5.14, "30 eV": 9.97, "50 eV": 14.3, "70 eV": 15.5, "100 eV": 15.3, "200 eV": 12.6, "500 eV": 7.73, "1000 eV": 4.78}, "its_peak": {"eV": 80, "Å²": 15.6}, "BEB_rate_coefficient_for_Maxwellian_electrons_m³_per_s": {"kT = 2 eV": {"value": 2.8e-16, "with_the_methods'_highest_and_lowest_ionisation_energies": [2.8e-16, 3.3e-16]}, "kT = 3 eV": {"value": 2.6e-15, "with_the_methods'_highest_and_lowest_ionisation_energies": [2.6e-15, 2.8e-15]}, "kT = 5 eV": {"value": 1.8e-14, "with_the_methods'_highest_and_lowest_ionisation_energies": [1.8e-14, 1.9e-14]}, "kT = 10 eV": {"value": 1e-13, "with_the_methods'_highest_and_lowest_ionisation_energies": [1e-13, 1e-13]}}, "on_G₀W₀'s_levels": {"G₀W₀_levels_[binding_eV,kinetic_eV,electrons,make-up]": [[10.1, 87.6, 1, "67% Cl 3p, 30% Co 3d"], [10.4, 76.9, 1, "70% Cl 3p, 25% Co 3d"], [10.6, 51.7, 1, "89% Cl 3p"], [10.7, 46.2, 1, "92% Cl 3p"], [10.8, 58.0, 1, "80% Cl 3p"], [11.2, 25.0, 2, "96% Cl 3p"], [11.2, 29.2, 1, "93% Cl 3p"], [11.4, 45.3, 1, "84% Cl 3p"], [11.7, 35.0, 1, "86% Cl 3p"], [11.8, 49.0, 1, "70% Cl 3p"], [11.9, 73.1, 1, "42% O 2p"], [12.1, 89.1, 1, "41% Cl 3p, 36% Co 3d"], [12.1, 133.1, 1, "60% Co 3d, 25% Cl 3p"], [12.2, 62.1, 1, "50% O 2p"], [13.0, 78.1, 1, "56% Cl 3p, 32% Co 3d"], [13.1, 148.9, 1, "56% Co 3d"], [13.5, 197.3, 1, "90% Co 3d"], [14.4, 47.3, 1, "32% O 2p, 30% C 2p"], [14.4, 94.8, 1, "34% Co 3d, 27% C 2p"], [14.8, 62.4, 1, "41% C 2p, 26% H 1s"], [14.8, 164.3, 2, "72% Co 3d"], [15.0, 34.0, 1, "54% C 2p, 34% H 1s"], [15.1, 156.2, 1, "69% Co 3d"], [15.2, 83.0, 1, "41% C 2p, 29% Co 3d"], [15.6, 29.0, 1, "60% C 2p, 37% H 1s"], [17.8, 46.0, 2, "39% C 2p, 36% O 2p"], [17.9, 37.0, 3, "42% C 2p, 34% O 2p"], [18.2, 47.7, 1, "38% O 2p, 33% C 2p"], [22.8, 43.6, 1, "34% H 1s, 34% C 2s"], [22.8, 44.2, 1, "34% C 2s, 34% H 1s"], [24.0, 16.7, 2, "86% Cl 3s"], [24.2, 26.1, 2, "60% Cl 3s"], [24.4, 31.5, 2, "40% Cl 3s, 28% C 2s"], [33.7, 68.9, 2, "62% O 2s"], [68.8, 113.8, 3, "100% Co 3p", "DFT's"], [73.1, 115.4, 3, "100% Co 3p", "DFT's"], [107.0, 59.9, 1, "99% Co 3s", "DFT's"], [111.0, 60.5, 1, "99% Co 3s", "DFT's"], [281.8, 435.5, 4, "99% C 1s", "DFT's"], [525.3, 793.8, 2, "100% O 1s", "DFT's"]], "BEB_cross_section_Å²": {"12 eV": 0.463, "15 eV": 2.28, "20 eV": 5.69, "30 eV": 10.9, "50 eV": 15.7, "70 eV": 17.0, "100 eV": 17.0, "200 eV": 14.2, "500 eV": 8.78, "1000 eV": 5.45}, "its_peak": {"eV": 84, "Å²": 17.2}, "BEB_rate_coefficient_for_Maxwellian_electrons_m³_per_s": {"kT = 2 eV": 3.3e-16, "kT = 3 eV": 3e-15, "kT = 5 eV": 2e-14, "kT = 10 eV": 1.1e-13}, "agreement": "Its first level, at 10.07 eV, is 4% above ωB97M-V's vertical ionisation energy. Its peak is 10% above that on Hartree–Fock's levels, and its rate at kT = 3 eV is 15% above theirs."}, "in_ωB97M-V": {"dipole_moment_D": 5.85, "mean_polarisability_Å³": 12.9}, "atoms_in_ωB97X-D3(BJ)_Å": "Co 0.000 0.000 0.000; Cl 1.169 0.388 1.771; Cl -1.893 -0.099 -1.040; C 1.110 -0.325 -2.841; O 1.367 -0.517 -1.445; C 2.757 -0.691 -1.152; H 0.033 -0.240 -2.961; H 1.486 -1.188 -3.396; H 1.607 0.586 -3.187; H 3.129 -1.570 -1.686; H 2.848 -0.828 -0.078; H 3.315 0.198 -1.461", "run_times": ["ωB97X-D3(BJ) relaxations of a neutral species, with its vibrations, and its single points in four functionals and with spin–orbit coupling, and its ions at that structure, its Hartree–Fock orbitals and its dipole in small fields, in PySCF (12 atoms): 2,160 s on 8 vCPUs (Intel Xeon).", "ωB97X-D3(BJ) single points of a neutral and its cation, with the neutral's Hartree–Fock orbitals and G0W0 levels, in PySCF (12 atoms): 518 s on 4 vCPUs (AMD EPYC)."]}